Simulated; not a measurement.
{"formula": "B2H6", "space_group": "P2_1/c", "property": "phonon spectrum", "method": {"name": "harmonic phonons by finite displacements in r²SCAN+rVV10", "program": "The DFT code for the forces and phonopy 4.13 for the interpolation, with our own scripts for the force constants and sums", "known_error": "In our tests of r²SCAN on insulators without moments, the highest optical frequency at Γ, without any longitudinal shift, was typically 1.3% from the measured one (91 crystals) and the entropy at 298 K 1.2% (62), with nine in ten within about 6 and 4%, but one soft polar mode was 30% too low."}, "notes": ["The force constants are from frozen waves at 10 distinct wavevectors, on a superlattice that is at least 11 Å across.", "The LO–TO splitting is from Born charges and ε∞ found by perturbation theory with r²SCAN.", "The optical frequencies at Γ are without the shift of the longitudinal modes.", "The sums over the modes are given whether or not the crystal survives to each temperature, and leave out anharmonicity and thermal expansion.", "The low modes, which move whole molecules or free atoms against one another, weren't tested against measurement.", "An instability between the calculated wavevectors could be missed, as could a weak one to a uniform strain.", "The Debye temperature is that of a Debye spectrum with the same mean frequency, and can lie far from the usual one, which rests on the sound waves.", "The dispersion's lines are in the reciprocal axes of the conventional cell, and run from Γ up to the wave that doubles the primitive cell. A point with * is interpolated, which is least sure for the lowest branches, and can make a real mode imaginary. At ζ = 0 the longitudinal modes have their shift for that direction.", "Wavevectors q are in the reciprocal axes of the conventional cell.", "The remaining notes are on the crystal's structure and ground state.", "In a crystal of molecules, the gap in r²SCAN+rVV10 was typically 35 to 45% narrower than by G₀W₀ in our tests."], "caution": "Some of these results are doubtful; see the notes after them.", "values": {"has_imaginary_modes": false, "highest_frequency_cm-1": 2701, "optical_frequencies_at_gamma_cm-1": [90, 104, 115, 122, 128, 143, 150, 196, 212, 351, 353, 829, 832, 854, 856, 888, 889, 907, 907, 929, 929, 974, 978, 986, 990, 1161, 1171, 1175, 1175, 1668, 1686, 1870, 1872, 2039, 2040, 2167, 2176, 2587, 2589, 2601, 2606, 2675, 2679, 2686, 2689], "highest_longitudinal_frequency_at_gamma_cm-1": 2701, "frequencies_at_zone_boundary_cm-1": {"q = (0, 1/2, 1/2)": [59, 59, 84, 84, 100, 100, 130, 130, 134, 134, 203, 203, 352, 352, 828, 828, 855, 855, 889, 889, 906, 906, 930, 930, 977, 977, 988, 988, 1171, 1171, 1175, 1175, 1693, 1693, 1872, 1872, 2040, 2040, 2171, 2171, 2591, 2591, 2605, 2605, 2677, 2677, 2689, 2689], "q = (0, 1/2, 0)": [60, 60, 80, 80, 99, 99, 126, 126, 133, 133, 201, 201, 355, 355, 830, 830, 855, 855, 889, 889, 907, 907, 929, 929, 980, 980, 988, 988, 1167, 1167, 1175, 1175, 1679, 1679, 1871, 1871, 2040, 2040, 2172, 2172, 2589, 2589, 2604, 2604, 2676, 2676, 2691, 2691], "q = (1/2, 0, 0)": [66, 87, 100, 106, 113, 127, 130, 134, 140, 149, 208, 209, 344, 353, 828, 830, 850, 851, 889, 890, 906, 910, 932, 935, 975, 978, 982, 983, 1165, 1166, 1175, 1181, 1678, 1686, 1871, 1872, 2039, 2040, 2170, 2172, 2587, 2589, 2604, 2605, 2679, 2684, 2692, 2694], "q = (0, 0, 1/2)": [74, 74, 95, 95, 99, 99, 112, 112, 137, 137, 200, 200, 353, 353, 828, 828, 854, 854, 888, 888, 907, 907, 929, 929, 977, 977, 988, 988, 1173, 1173, 1176, 1176, 1706, 1706, 1871, 1871, 2040, 2040, 2171, 2171, 2594, 2594, 2606, 2606, 2676, 2676, 2689, 2689], "q = (1/2, 1/2, 1/2)": [86, 86, 95, 95, 107, 107, 142, 142, 144, 144, 204, 204, 350, 350, 831, 831, 852, 852, 889, 889, 909, 909, 928, 928, 976, 976, 982, 982, 1165, 1165, 1180, 1180, 1675, 1675, 1871, 1871, 2039, 2039, 2173, 2173, 2587, 2587, 2604, 2604, 2679, 2679, 2695, 2695], "q = (1/2, 0, 1/2)": [87, 87, 95, 95, 116, 116, 128, 128, 147, 147, 206, 206, 351, 351, 830, 830, 852, 852, 890, 890, 909, 909, 927, 927, 974, 974, 985, 985, 1166, 1166, 1179, 1179, 1675, 1675, 1871, 1871, 2039, 2039, 2172, 2172, 2587, 2587, 2604, 2604, 2679, 2679, 2697, 2697], "q = (1/2, 1/2, 0)": [99, 99, 106, 106, 114, 114, 130, 130, 140, 140, 204, 204, 349, 349, 830, 830, 851, 851, 889, 889, 908, 908, 932, 932, 978, 978, 982, 982, 1165, 1165, 1178, 1178, 1683, 1683, 1871, 1871, 2039, 2039, 2172, 2172, 2588, 2588, 2605, 2605, 2680, 2680, 2694, 2694]}, "dispersion_cm-1": {"(ζ, 0, 0)": {"ζ = 0": [0, 0, 0, 90, 104, 115, 122, 128, 143, 150, 196, 212, 353, 354, 829, 832, 854, 856, 888, 889, 907, 907, 929, 929, 977, 978, 985, 990, 1168, 1171, 1175, 1175, 1686, 1693, 1870, 1872, 2039, 2040, 2167, 2176, 2589, 2593, 2601, 2606, 2675, 2679, 2689, 2693], "ζ = 1/4*": [53, 56, 90, 92, 107, 115, 129, 133, 141, 145, 200, 209, 350, 353, 829, 831, 852, 853, 889, 890, 906, 909, 930, 931, 976, 978, 984, 986, 1167, 1168, 1175, 1179, 1683, 1690, 1870, 1872, 2039, 2040, 2170, 2173, 2588, 2590, 2604, 2606, 2677, 2681, 2692, 2693], "ζ = 1/2": [66, 87, 100, 106, 113, 127, 130, 134, 140, 149, 208, 209, 344, 353, 828, 830, 850, 851, 889, 890, 906, 910, 932, 935, 975, 978, 982, 983, 1165, 1166, 1175, 1181, 1678, 1686, 1871, 1872, 2039, 2040, 2170, 2172, 2587, 2589, 2604, 2605, 2679, 2684, 2692, 2694]}, "(0, ζ, 0)": {"ζ = 0": [0, 0, 0, 91, 104, 116, 122, 128, 143, 150, 196, 212, 351, 358, 829, 832, 854, 856, 888, 889, 907, 907, 929, 929, 974, 985, 986, 990, 1161, 1173, 1175, 1175, 1668, 1691, 1870, 1872, 2039, 2040, 2167, 2176, 2587, 2590, 2601, 2606, 2675, 2679, 2686, 2695], "ζ = 1/4*": [32, 44, 53, 82, 106, 108, 124, 129, 140, 141, 197, 208, 351, 357, 829, 832, 854, 855, 888, 889, 907, 907, 928, 929, 975, 984, 986, 990, 1163, 1171, 1175, 1175, 1671, 1687, 1871, 1871, 2039, 2040, 2168, 2175, 2588, 2590, 2602, 2605, 2675, 2678, 2688, 2694], "ζ = 1/2": [60, 60, 80, 80, 99, 99, 126, 126, 133, 133, 201, 201, 355, 355, 830, 830, 855, 855, 889, 889, 907, 907, 929, 929, 980, 980, 988, 988, 1167, 1167, 1175, 1175, 1679, 1679, 1871, 1871, 2040, 2040, 2172, 2172, 2589, 2589, 2604, 2604, 2676, 2676, 2691, 2691]}, "(0, 0, ζ)": {"ζ = 0": [0, 0, 0, 90, 104, 115, 122, 128, 143, 150, 196, 212, 353, 354, 829, 832, 854, 856, 888, 889, 907, 907, 929, 929, 974, 978, 985, 990, 1171, 1174, 1175, 1175, 1686, 1719, 1870, 1872, 2039, 2040, 2167, 2176, 2589, 2601, 2601, 2606, 2675, 2679, 2688, 2689], "ζ = 1/4*": [38, 49, 61, 91, 98, 112, 123, 131, 134, 142, 196, 208, 353, 354, 828, 831, 854, 855, 888, 888, 906, 907, 929, 929, 975, 979, 987, 990, 1172, 1174, 1175, 1176, 1692, 1716, 1870, 1872, 2039, 2040, 2168, 2174, 2591, 2598, 2604, 2606, 2676, 2678, 2689, 2689], "ζ = 1/2": [74, 74, 95, 95, 99, 99, 112, 112, 137, 137, 200, 200, 353, 353, 828, 828, 854, 854, 888, 888, 907, 907, 929, 929, 977, 977, 988, 988, 1173, 1173, 1176, 1176, 1706, 1706, 1871, 1871, 2040, 2040, 2171, 2171, 2594, 2594, 2606, 2606, 2676, 2676, 2689, 2689]}}, "density_of_states": {"bin_width_cm-1": 200, "percent_of_modes": [22, 7, 0, 0, 29, 8, 0, 0, 4, 4, 8, 0, 4, 12]}, "mean_frequency_cm-1": 1173, "mean_frequency_by_element_cm-1": {"B": 565, "H": 1375}, "debye_temperature_of_the_mean_frequency_K": 2249, "widest_gap_cm-1": 487, "branch_groups": [{"branches": 10, "range_cm-1": [0, 150], "kinetic_energy_percent": {"B": 69, "H": 31}}, {"branches": 2, "range_cm-1": [196, 212], "kinetic_energy_percent": {"H": 91}}, {"branches": 2, "range_cm-1": [344, 365], "kinetic_energy_percent": {"H": 100}}, {"branches": 2, "range_cm-1": [827, 832], "kinetic_energy_percent": {"B": 84, "H": 16}}, {"branches": 2, "range_cm-1": [850, 856], "kinetic_energy_percent": {"H": 100}}, {"branches": 2, "range_cm-1": [887, 890], "kinetic_energy_percent": {"H": 67, "B": 33}}, {"branches": 2, "range_cm-1": [906, 910], "kinetic_energy_percent": {"H": 90}}, {"branches": 2, "range_cm-1": [927, 935], "kinetic_energy_percent": {"H": 69, "B": 31}}, {"branches": 4, "range_cm-1": [974, 990], "kinetic_energy_percent": {"H": 95}}, {"branches": 4, "range_cm-1": [1161, 1181], "kinetic_energy_percent": {"H": 89, "B": 11}}, {"branches": 2, "range_cm-1": [1668, 1720], "kinetic_energy_percent": {"H": 94}}, {"branches": 2, "range_cm-1": [1869, 1873], "kinetic_energy_percent": {"H": 96}}, {"branches": 2, "range_cm-1": [2039, 2040], "kinetic_energy_percent": {"H": 89, "B": 11}}, {"branches": 2, "range_cm-1": [2167, 2176], "kinetic_energy_percent": {"H": 99}}, {"branches": 4, "range_cm-1": [2587, 2606], "kinetic_energy_percent": {"H": 95}}, {"branches": 4, "range_cm-1": [2675, 2701], "kinetic_energy_percent": {"H": 88, "B": 12}}], "zero_point_energy_meV_per_atom": 218.1, "vibrational_free_energy_meV_per_atom": {"50 K": 218, "100 K": 217, "200 K": 210, "298 K": 200, "600 K": 153, "1000 K": 55}, "vibrational_entropy_J_per_K_mol_atoms": {"50 K": 1.3, "100 K": 3.9, "200 K": 8.0, "298 K": 11.1, "600 K": 19.2, "1000 K": 27.7}, "isochoric_heat_capacity_J_per_K_mol_atoms": {"50 K": 2.6, "100 K": 4.9, "200 K": 6.9, "298 K": 8.9, "600 K": 14.4, "1000 K": 18.9}, "isochoric_specific_heat_at_298_K_J_per_g_K": 2.58, "mean_on_site_force_constant_N_per_m": {"B": 502, "H": 156}, "rms_displacement_along_one_axis_at_298_K_Å": {"B": 0.229, "H": 0.302}, "rms_displacement_along_one_axis_at_0_K_Å": {"B": 0.101, "H": 0.175}, "rms_displacement_by_axis_at_298_K_Å": {"B": {"a": 0.237, "b": 0.229, "c": 0.236}, "H": {"a": 0.314, "b": 0.306, "c": 0.298}}}, "structure": {"cell": {"a": 4.222, "b": 6.114, "c": 6.011, "beta": 115.87}, "sites": [["B", "4e", 0.1469, 0.0437, 0.1471], ["H", "4e", 0.0992, 0.5077, 0.821], ["H", "4e", 0.143, 0.6322, 0.5202], ["H", "4e", 0.3907, 0.1544, 0.1693]], "relaxed_in": "r²SCAN+rVV10", "starting_structure": "a measured one from the Crystallography Open Database"}, "ground_state": {"method": "r²SCAN+rVV10", "program": "dft", "energy_above_hull_meV_per_atom": 14, "magnetic_order": "none"}, "notes_on_the_results": {"notes": ["The zone's boundary is listed only where a wave doubles the cell. The softest mode there has 78% of its kinetic energy on B and 22% on H.", "The displacements are rough, since they rest on long waves that slide layers, chains or molecules past one another.", "The remaining notes are on the crystal's structure and ground state.", "Its volume ends 12% smaller than in the measured structure from which it began. The calculation leaves out thermal and zero-point expansion."]}, "run_times": {"this_property": ["r²SCAN+rVV10 single point, 25 runs (16 atoms, 80 k-points): 8 to 18 s each on 4 vCPUs (Intel Xeon), summing to 4.9 min.", "r²SCAN+rVV10 single point, 132 runs: from 3 s (32 atoms, 40 k-points) to 20 s (64 atoms, 20 k-points) on 16 vCPUs, summing to 19 min.", "r²SCAN DFPT permittivity and Born charges with their ground state (16 atoms, 72 k-points, further k-points of its own for the field's response): 10 s on 16 vCPUs (Intel Xeon).", "phonopy, phonon spectrum and thermal properties from given force constants (16 atoms): 20 s on 4 vCPUs (Intel Xeon).", "phonopy, phonon density of states from given force constants (16 atoms): 8 s on 4 vCPUs (Intel Xeon).", "phonopy, phonon dispersion from given force constants (16 atoms): 2 s on 4 vCPUs (Intel Xeon).", "Together these used 5.6 vCPU-hours."]}}